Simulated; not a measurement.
{"formula": "YICl", "space_group": "C2/m", "property": "effective masses", "method": {"name": "r²SCAN+rVV10 without spin–orbit coupling or phonons, as the bare bands' conductivity masses, averaged over each edge's carriers at 300 K", "program": "The DFT code and BoltzTraP2 26.3.1", "known_error": "We have no test on magnets, whose masses depend strongly on the functional."}, "notes": ["The layers lie in the bc plane.", "A carrier's mass is the harmonic mean over directions.", "The distance to the next band is the least at one k-point, among the states within 0.1 eV of the edge.", "Spin–orbit coupling on its heavy atoms can change the masses markedly.", "The moments are held in their order, which a real crystal may have lost at 300 K. Another order, even of nearly the same energy, can halve or double a heavy mass.", "The remaining notes are on the crystal's structure and ground state.", "Without a U, the gap in r²SCAN+rVV10 of a compound with moments on an open d shell can be several times too narrow.", "r²SCAN+rVV10 can choose the wrong magnetic order, or give one to a crystal that really has none."], "values": {"electron_mass_mₑ": 1.4, "electron_masses_by_direction_mₑ": {"along b": 0.5, "at 20° from the normal to the ab plane": 5.9, "along [10−1]": 21}, "electron_mass_within_layers_mₑ": 0.94, "electron_density_of_states_mass_mₑ": 2.4, "effective_density_of_conduction_states_at_300_K_per_cm3": 9.6e+19, "distance_to_the_next_conduction_band_of_its_spin_eV": 0.34, "hole_mass_mₑ": 2.8, "hole_masses_by_direction_mₑ": {"along b": 1.3, "at 23° from [101]": 3.6, "at 19° from [10−1]": 28}, "hole_mass_within_layers_mₑ": 2.3, "hole_density_of_states_mass_mₑ": 6.3, "effective_density_of_valence_states_at_300_K_per_cm3": 3.9e+20, "distance_to_the_next_valence_band_of_its_spin_eV": 0.01}, "structure": {"cell": {"a": 14.792, "b": 3.928, "c": 6.766, "beta": 106.86}, "sites": [["Y", "4i", 0.249, 0, 0.2833], ["I", "4i", 0.4101, 0, 0.6954], ["Cl", "4i", 0.154, 0, 0.8591]], "relaxed_in": "r²SCAN+rVV10", "starting_structure": "a calculated one from the Alexandria database"}, "ground_state": {"method": "r²SCAN+rVV10", "program": "dft", "energy_above_hull_meV_per_atom": 44, "magnetic_order": "antiferromagnetic"}, "notes_on_the_results": {"notes": ["The magnetic cell is twice as large as the crystal's primitive cell. That folds the bands, so the next band can be the same one, brought from another wavevector.", "The remaining notes are on the crystal's structure and ground state.", "The crystal's relaxation began in space group P-1 with 6 atoms in the primitive cell, and ended within 0.03 Å of the higher symmetry of space group C2/m."]}, "run_times": {"this_property": ["r²SCAN+rVV10 single point with band energies, 6 runs (12 atoms, 140 k-points, spin-polarised): from 13 s (bands at 1 k-point) to 90 s (bands at 320 k-points) on 16 vCPUs, summing to 4.5 min.", "BoltzTraP2, band interpolation and Boltzmann transport (12 atoms, 10 bands, 607 irreducible k-points): 9 s on 4 vCPUs (AMD EPYC).", "Together these used 72 vCPU-minutes."]}}